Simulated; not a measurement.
{"formula": "CaCu2ZnGa", "space_group": "Imm2", "property": "orbital make-up of the electronic states", "method": {"name": "r²SCAN, with Löwdin's projections of the states", "program": "our DFT code", "known_error": "In our tests on 61 crystals, our DFT code and VASP agreed within 0.05 eV on a centre and 1 point on a share nine times in ten, but another choice of orbitals often changes a share by 10 to 60% of itself, and typically moves a centre by 0.1 eV, or by 0.3 for an early metal's d and 0.7 for a metal's p."}, "notes": ["Our DFT code projects the states on free atoms' orbitals, made orthogonal by Löwdin's method, and our own script averages over energy, so counts and shares are approximate.", "A shell's centre is the mean energy of the middle 80% of its filled states, over all its element's atoms, and its marks are the means around their 10% and 90% points. Its count includes its share of the bonds, so a formally empty shell has one too.", "In our tests against measurement (in arXiv:1505.05245 and arXiv:2007.11150), r²SCAN put the d states of Zn and Cd 1.6 to 3.2 eV too high.", "Energies are from the Fermi level, and states are counted down to −12 eV, or −17 for Zn 3d, Ga 4s and Ga 4p. A shell may have gaps between its marks, so its centre is a mean and needn't be a level. Weight in a distant band can pull a mark far out, and the centre too.", "Densities of states are of both spins, and are converged to about 5%, except beside narrow peaks and in dips. Those at the Fermi level are averaged over about 0.1 eV, so beside a steep edge they take in its tail.", "The rest of the states lies in shells that aren't named, such as most elements' outer s, or in no orbital, as between the atoms. Most metals' empty p shells aren't projected on, so their neighbours' counts and shares take in part of that weight.", "The empty d shell of Ca is projected on for the shares, and not for the counts.", "The d shell of Ca is wide enough to take in part of the neighbours' states, so its weight at the Fermi level can be too high."], "values": {"filled_shells": {"Cu 3d": {"electrons_per_atom": 9.8, "centre_eV": -3.09, "lower_mark_eV": -3.8, "upper_mark_eV": -2.2}, "Zn 3d": {"electrons_per_atom": 10.0, "centre_eV": -7.44, "lower_mark_eV": -7.6, "upper_mark_eV": -7.2}, "Ga 4s": {"electrons_per_atom": 1.6, "centre_eV": -6.47, "lower_mark_eV": -8.7, "upper_mark_eV": -1.6}, "Ga 4p": {"electrons_per_atom": 3.2, "centre_eV": -2.54, "lower_mark_eV": -5.7, "upper_mark_eV": -0.4}}, "states_at_the_fermi_level_per_eV_per_atom": 0.42, "mean_states_per_eV_per_atom_in_ranges_from_the_fermi_level": {"−1.5 to 0 eV": 0.4, "−0.3 to 0 eV": 0.41, "0 to 0.3 eV": 0.44, "0 to 1.5 eV": 0.39}, "shares_at_the_fermi_level_percent": {"Ga 4p": 35, "Ca 3d": 21, "Cu 3d": 10, "Ga 4s": 3, "Zn 3d": 1, "the rest": 31}, "states_at_the_fermi_level_per_eV_per_atom_of_its_element": {"Ca 3d": 0.44, "Cu 3d": 0.1, "Zn 3d": 0.011, "Ga 4s": 0.055, "Ga 4p": 0.73}}, "structure": {"cell": {"a": 4.171, "b": 4.237, "c": 9.898}, "sites": [["Ca", "2a", 0, 0, 0], ["Cu", "2a", 0, 0, 0.3804], ["Cu", "2b", 0, 0.5, 0.2519], ["Zn", "2b", 0, 0.5, 0.7554], ["Ga", "2a", 0, 0, 0.6216]], "relaxed_in": "r²SCAN", "starting_structure": "a calculated one from the Alexandria database"}, "ground_state": {"method": "r²SCAN", "program": "our DFT code", "energy_above_hull_meV_per_atom": 85, "magnetic_order": "none"}, "notes_on_the_results": {"notes": ["Within 1.5 eV of the Fermi level the density of states, per eV and atom and averaged over about 0.1 eV, is highest (0.47) at +0.35 eV. Within 1.5 eV of the Fermi level it is lowest (0.30) at −1.30 eV."]}, "run_times": {"this_property": ["Our DFT code, r²SCAN single point with density of states, 2 runs (5 atoms, 9×9×9 k-mesh, 17×17×17 k-mesh for the density of states): 17 to 25 s each on 16 vCPUs (AMD EPYC).", "Of these, the runs added for the analysis of the shells (methods run: r²SCAN) used 6.7 vCPU-minutes.", "Of these, the runs added for the analysis of the Fermi level (methods run: r²SCAN) used 4.5 vCPU-minutes.", "A calculation may also rest on runs that weren't added for it."]}}